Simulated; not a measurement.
{"formula": "CuNb2O6", "space_group": "P2_1/c", "property": "surface energy and band edges", "of": {"face": "(0 0 1)", "termination": "O, with 2 O at 0.13 Å beneath it as cut"}, "method": {"name": "r²SCAN on a slab, with HSE06 for the band edges that are marked so", "program": "dft", "known_error": "Magnets with a gap are untested, and on ten faces of other crystals ionisation energies were on average 0.8 eV too low in r²SCAN and 0.4 eV off in HSE06, and up to 1.7 and 1.1 too low."}, "notes": ["The slab was started in the crystal's magnetic order, and no other was tried at the face.", "The band edges are the crystal's own, and leave out the face's states in the gap.", "The moments are sizes, for each element's outermost atoms, however deep those lie. Each is within a sphere whose radius is about 0.4 of its atom's shortest bond, so a change in that bond at the face changes the value by that alone.", "The cut breaks 11.3 Nb–O (2.01 to 2.28 Å) and 5.6 Cu–O (2.00 to 2.36 Å) bonds per nm², for the two new faces together.", "The slab's atoms weren't shaken in DFT, so any distortion that orders the orbitals at the face may have been missed. In our tests with a U on six faces whose ions have a choice of orbitals, shaking lowered two surface energies, by 12 and 23%.", "The slab is bare and stoichiometric. A learned potential (PET-OMat) chose its cut and starting positions, from which r²SCAN relaxed it, with its middle held. A reconstruction may have been missed.", "The remaining notes are on the crystal's structure and ground state.", "r²SCAN can choose the wrong magnetic order, or give one to a crystal that really has none."], "caution": "Some of these results are doubtful; see the notes after them.", "structure": {"cell": {"a": 4.999, "b": 14.221, "c": 5.786, "beta": 92.35}, "sites": [["Cu", "4e", 0.2497, 0.0023, 0.1537], ["Nb", "4e", 0.2372, 0.6584, 0.2084], ["Nb", "4e", 0.2707, 0.1623, 0.6517], ["O", "4e", 0.0511, 0.5987, 0.9321], ["O", "4e", 0.073, 0.5773, 0.4068], ["O", "4e", 0.0978, 0.246, 0.3452], ["O", "4e", 0.4012, 0.7449, 0.9133], ["O", "4e", 0.4443, 0.0789, 0.8397], ["O", "4e", 0.4363, 0.0967, 0.3562]], "relaxed_in": "r²SCAN", "starting_structure": "a measured one from the Crystallography Open Database", "slab": {"atoms": 216, "thickness_A": 17.3, "surface_cell": {"a": 10.0, "b": 14.22, "gamma": 90.0}}}, "values": {"surface_energy_J_per_m2": 0.9, "ionisation_energy_eV": 7.53, "electron_affinity_eV": 6.27, "ionisation_energy_hse06_eV": 8.85, "electron_affinity_hse06_eV": 5.19, "gap_at_face_eV": 1.05, "empty_surface_states_below_conduction_bottom_eV": 0.21, "tensile_surface_stress_averaged_over_directions_N_per_m": -0.1, "outer_atoms_move_out_from_slab_middle_A": {"O": 0.83}, "moment_within_spheres_of_topmost_atoms_μB": {"Cu": 0.65}, "their_moment_within_spheres_in_the_crystal_μB": {"Cu": 0.69}}, "ground_state": {"method": "r²SCAN", "program": "dft", "energy_above_hull_meV_per_atom": 2, "magnetic_order": "antiferromagnetic"}, "notes_on_the_results": {"notes": ["Relaxing moves O atoms by up to 1.4 Å, so the values are of a face that has rearranged, and may no longer end as it was cut.", "The remaining notes are on the crystal's structure and ground state.", "Without a U, the gap in r²SCAN of a compound with moments on an open d shell can be several times too narrow."]}, "run_times": {"this_property": ["The learned potential PET-OMat, first guess at the structure, which DFT may not use (72 atoms): 15 s on 4 vCPUs (AMD EPYC).", "The learned potential PET-OMat, screening and relaxations of candidate slabs, 5 runs: from 9 s (at most 96 atoms) to 9.9 min (at most 200 atoms, 4 faces) on 16 vCPUs, summing to 23 min.", "r²SCAN relaxation in a fixed cell, 10 runs (spin-polarised, cell with vacuum): from 1.7 min (72 atoms, 6 k-points, 9 steps) to 13 min (216 atoms, 6 k-points, 9 steps) on 16 vCPUs (AMD EPYC), summing to 57 min.", "r²SCAN single point, 19 runs (spin-polarised): from 26 s (72 atoms, 6 k-points, cell with vacuum) to 6.3 min (216 atoms, 6 k-points, cell with vacuum) on 16 vCPUs (AMD EPYC), summing to 44 min.", "r²SCAN single point with band energies, 6 runs (spin-polarised): from 20 s (72 atoms, 12 k-points, bands at 1 k-point) to 12 min (216 atoms, 6 k-points, bands at 14 k-points, cell with vacuum) on 16 vCPUs (AMD EPYC), summing to 44 min.", "HSE06 single point with band energies (72 atoms, 6 k-points, bands at 2 k-points, spin-polarised): 86 s on 32 vCPUs (AMD EPYC).", "HSE06 single point, 3 runs (spin-polarised, cell with vacuum): from 5.8 min (72 atoms, 6 k-points) to 26 min (144 atoms, 4 k-points) on 16 vCPUs (AMD EPYC), summing to 40 min.", "HSE06 single point, 2 runs (144 atoms, 4 k-points, spin-polarised, cell with vacuum): 9.7 to 21 min each on 32 vCPUs.", "Together these used 72 vCPU-hours.", "These runs were for 5 cuts of its faces together."]}}